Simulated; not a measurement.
{"film": "amorphous Ga–Zn oxide (Ga:Zn = 1:1)", "defect": "one added H", "method": "Plane-wave PAW DFT in VASP 6.6.1, with the potentials In_d, Ga_d_GW, Zn, O and H, at 450 eV, in a periodic amorphous cell of about 72 metal atoms, made self-consistent at the one k-point (¼, ¼, ¼). Each run begins with a rough one in PBEsol, which in a charged cell gives a BRMIX warning, as it starts from neutral atoms. Every run is a single point at a structure that r²SCAN relaxed in our DFT code, in a cell that a learned potential had quenched. A defect's structure is a minimum from a search about one site. It needn't be the lowest there, nor its charge the stable one. The cell has one defect for about 100 O, and a uniform background cancels any charge. Its O are matched to the perfect film's by the least movement, which also names any vacant site, and a distance from the defect is from the nearest of that site and its H. r²SCAN and LAK are meta-GGAs, and HSE06 is a screened hybrid. A quadrupole coupling, as NMR sees it, is C_Q = eQV_zz/h, where V_zz is the largest principal value in size of the electric field gradient at the nucleus, with the atoms at rest and no spin. η is that tensor's asymmetry, from 0 to 1, and near 1 the sign of C_Q means little. Q is 2.85783 for ²H, −25.58 for ¹⁷O, 772 for ¹¹⁵In, 107 for ⁷¹Ga and 122 for ⁶⁷Zn, in mb (Pyykkö, Mol. Phys. 116, 1328, 2018), the last good to 8%. The cores are frozen, so their polarisation is left out. The atoms described are any H, any hydroxyl's O, the nearest metal to any H on metal and, where electrons are trapped, the nearby metal or pair of metals whose spheres gain most s electrons in r²SCAN. Beside an H, those must also match the metals that hold the electrons in our DFT code. If that leaves no O or no metal, the most changed one is added, which is that within 4 Å whose 1s level the defect moves most, up or down. In, Ga and Zn count as bonded to O within 2.65, 2.35 and 2.5 Å, and to H within 2.45, 2.2 and 2.25, and H to O within 1.3.", "film's_making": "The film is modelled by 8 cubic, periodic and stoichiometric cells of 162 atoms, with no surface and no hydrogen of their own. A learned potential cooled each from a melt, at 10 K/ps from 1,900 to 700 K, at no pressure. r²SCAN relaxed the cells to zero pressure, though a cube keeps a shear stress of about 1 GPa, and aged them: it put a vacancy (neutral, and +2) or a proton at each O, or a hydride beside each metal atom, relaxed, undid that and relaxed again, and kept any form that was over 0.04 eV lower with no O–O or metal–metal bond. A wider search can still find lower ones. A sputtered or ALD film isn't made so, and its structure may differ.", "known_errors": "Against PySCF's r²SCAN with all electrons in 11 small molecules, the gradients at In, Ga and Zn were on average 10 to 12% too small with the usual potentials, and 2 to 4% with semicore ones, which free the next s and p shells. With either they were about 4% too small at O, and 3% too large at H. In four cells of amorphous InGaZnO₄, semicore potentials raised In's by 10%, Ga's by 9% and Zn's by 4%. No value here is corrected for that. In five defects' cells with the usual potentials, a cutoff of 600 eV or four k-points moved an element's in r²SCAN by under 1% on average. No larger cell was tried, and no second code has repeated a film.", "lab_check": "Against seven measured couplings of Zn, Ga and O in crystalline oxides and hydroxides, r²SCAN's median miss was 20%, which misses our bar of 15%, LAK's 20% and HSE06's 18%. r²SCAN's were 20 to 26% too small at three Ga, 43% at the one Zn, and up to 17% too large at three O. With semicore potentials, which we tried afterwards, its median miss was 18%. We found none at In or H, or in a film.", "series": "Quadrupole couplings: added H atoms in amorphous Ga–Zn oxide (Ga:Zn = 1:1)", "cell": {"name": "cell 4, site 148", "atoms_with_no_defect": "Ga36 Zn36 O90", "side_Å": 12.64, "film's_density_g/cm³": 5.17}, "charge": "+1", "hydrogen_is": "a hydroxyl", "atoms_within_4_Å_of_the_defect_or_described_below,_by_their_numbers_in_this_cell,_xyz_in_Å": "H 162: 0.00 0.00 0.00; O 115: -0.75 -0.46 0.43; O 148: 1.60 1.41 -0.14; Zn 56: -1.16 -1.95 -0.70; Zn 41: -2.11 0.54 -1.00; Zn 57: -0.34 0.14 2.41; O 88: -1.07 2.07 -0.81; Zn 71: 2.43 -0.06 1.13; Ga 10: 0.28 2.66 0.40; O 105: -1.43 -0.69 -2.42; O 91: -0.62 2.08 2.05; Ga 21: 2.44 0.70 -1.64; O 116: 0.47 -2.52 -1.71; O 108: 2.94 -0.81 -0.64; O 151: 1.49 -0.37 2.71; Ga 5: 0.28 -1.16 -3.04; O 114: 1.43 0.27 -3.12; Zn 67: 2.16 -2.63 -0.81; O 73: -1.48 -0.95 3.47; O 95: -3.43 0.94 1.72", "about_this_form": ["A wider search in r²SCAN has since found a lower form at this site and charge."], "nuclei": [{"nucleus": "²H of atom 162", "is": "a hydroxyl's H", "neighbours_(and_how_many_O_each_metal_has)": "nearest O at 0.976 and 2.14 Å; its O has Zn at 1.92 Å (4 O), Zn at 2.11 Å (4 O), Zn at 2.21 Å (4 O)", "C_Q_MHz": {"r²SCAN": 0.267, "LAK": 0.266, "HSE06": 0.268}, "η": {"r²SCAN": 0.06, "LAK": 0.06, "HSE06": 0.06}}, {"nucleus": "¹⁷O of atom 115", "is": "a hydroxyl's O", "neighbours_(and_how_many_O_each_metal_has)": "Zn at 1.92 Å (4 O), Zn at 2.11 Å (4 O), Zn at 2.21 Å (4 O); H at 0.976 Å", "from_the_defect_Å": 0.98, "in_the_perfect_film": "Zn at 1.87 Å (4 O), Zn at 1.99 Å (4 O), Zn at 2.00 Å (4 O), Zn at 2.28 Å (5 O)", "moved_from_there_Å": 0.92, "in_the_perfect_film_in_r²SCAN": {"C_Q_MHz": -3.21, "η": 0.61}, "C_Q_MHz": {"r²SCAN": -6.02, "LAK": -6.32, "HSE06": -6.06}, "η": {"r²SCAN": 0.75, "LAK": 0.65, "HSE06": 0.77}}, {"nucleus": "⁶⁷Zn of atom 41", "is": "the most changed metal within 4 Å", "neighbours": "O at 1.86, 1.90, 1.99 and 2.21 Å; nearest metal Zn at 2.68 Å", "from_the_defect_Å": 2.4, "in_the_perfect_film": "O at 1.89, 1.95, 2.00 and 2.04 Å; nearest metal Zn at 2.60 Å", "moved_from_there_Å": 0.28, "in_the_perfect_film_in_r²SCAN": {"C_Q_MHz": 13.5, "η": 0.45}, "C_Q_MHz": {"r²SCAN": 32.9, "LAK": 33.5, "HSE06": 33.4}, "η": {"r²SCAN": 0.46, "LAK": 0.45, "HSE06": 0.48}}], "other_atoms_within_4_Å": {"columns": "the atom (and its neighbours), its distance from the defect in Å, C_Q in MHz in the perfect film in r²SCAN, the same here in r²SCAN, LAK and HSE06, and η here in r²SCAN", "rows": ["O 148 (Ga2Zn2) 2.14 -3.46 -3.58 -3.36 -3.76 0.81", "Zn 56 (4 O) 2.37 37.2 -28.4 -28.2 -29.9 0.88", "Zn 57 (4 O) 2.44 16.4 23.8 24.3 24.4 0.34", "O 88 (Ga2Zn) 2.46 5.05 5.07 4.69 5.29 0.43", "Zn 71 (4 O) 2.68 -27.6 -27.8 -27.9 -29.3 0.88", "Ga 10 (5 O) 2.70 -20.2 -19.6 -19.6 -20.3 0.70", "O 105 (GaZn3) 2.89 4.40 3.61 3.36 3.71 0.72", "O 91 (Ga2Zn) 2.99 3.30 3.22 3.07 3.29 0.30", "Ga 21 (4 O) 3.02 16.4 -15.9 -15.8 -16.7 0.77", "O 116 (GaZn3) 3.08 -2.47 -2.89 -2.79 -2.98 0.90", "O 108 (GaZn3) 3.12 -3.26 -3.23 -3.15 -3.31 0.60", "O 151 (GaZn2) 3.12 4.80 4.75 4.39 4.91 0.59", "Ga 5 (4 O) 3.27 15.0 15.3 15.3 15.9 0.17", "O 114 (Ga2Zn) 3.44 5.74 5.67 5.23 5.88 0.42", "Zn 67 (4 O) 3.50 14.5 -14.9 -15.0 -15.4 0.90", "O 73 (GaZn2, was GaZn3) 3.89 -3.30 -3.95 -3.69 -4.13 0.85", "O 95 (Ga2Zn, was Ga2Zn2) 3.95 4.09 5.33 5.03 5.49 0.47"]}, "run_times": ["r²SCAN ground state, with core levels and field gradients, in VASP, 2 runs (162 to 163 atoms): 352 to 433 s each on 16 vCPUs (AMD EPYC).", "LAK ground state, with core levels and field gradients, in VASP (163 atoms): 513 s on 16 vCPUs (AMD EPYC).", "HSE06 ground state, with core levels and field gradients, in VASP (163 atoms): 2,718 s on 16 vCPUs (Intel Xeon)."]}